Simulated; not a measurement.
{"formula": "Ti3Nb2Mn", "space_group": "P2_1/m", "property": "Bader charges", "method": {"name": "r²SCAN, with Bader's analysis of the density", "program": "our DFT code", "known_error": "In our tests on over 100 crystals, our DFT code's and VASP's mean charges of an element differed by 0.01 e in the median, and by about 0.3 e at most, in perchlorates, where our DFT code's match a calculation with all the electrons."}, "notes": ["Sites are numbered by element in the order of the structure's list, and are given only where an element's atoms differ by 0.05 e or more.", "A Bader charge is not an oxidation state: in a salt it's usually smaller, and in an alloy it also counts how the atoms share the space.", "Our own script averages the atoms' charges, and gives any maximum of the density on a bond between two like atoms of a non-metal or metalloid to those atoms.", "Electrons between the atoms, as in an electride, count as an atom's unless the density has a maximum there.", "The remaining notes are on the crystal's structure and ground state.", "r²SCAN can give a metal moments that are too large, or that the real one lacks, and can choose the wrong order."], "values": {"mean_charges_e": {"Ti": 0.74, "Nb": -0.48, "Mn": -1.25}, "charges_of_unlike_sites_e": {"Ti1": 0.84, "Ti2": 0.74, "Ti3": 0.64, "Nb1": -0.6, "Nb2": -0.36}, "mean_basin_volumes_Å3": {"Ti": 13.2, "Nb": 20.4, "Mn": 20.6}}, "structure": {"cell": {"a": 5.555, "b": 4.557, "c": 7.989, "beta": 89.07}, "sites": [["Ti", "2e", 0.0005, 0.25, 0.2377], ["Ti", "2e", 0.3206, 0.25, 0.9221], ["Ti", "2e", 0.5002, 0.25, 0.2454], ["Nb", "2e", 0.1791, 0.25, 0.5826], ["Nb", "2e", 0.6784, 0.25, 0.5873], ["Mn", "2e", 0.8302, 0.25, 0.9227]], "relaxed_in": "r²SCAN", "starting_structure": "a calculated one from the Alexandria database"}, "ground_state": {"method": "r²SCAN", "program": "our DFT code", "energy_above_hull_meV_per_atom": 28, "magnetic_order": "ferrimagnetic"}, "run_times": {"this_property": ["Our DFT code, r²SCAN single point with Bader charges (12 atoms, 450 k-points, spin-polarised): 89 s on 16 vCPUs (AMD EPYC)."]}}